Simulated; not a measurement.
{"formula": "RbSrRu2O8", "space_group": "C2/m", "property": "Bader charges", "method": {"name": "r²SCAN, with Bader's analysis of the density", "program": "our DFT code", "known_error": "In our tests on over 100 crystals, our DFT code's and VASP's mean charges of an element differed by 0.01 e in the median, and by about 0.3 e at most, in perchlorates, where our DFT code's match a calculation with all the electrons."}, "notes": ["Sites are numbered by element in the order of the structure's list, and are given only where an element's atoms differ by 0.05 e or more.", "A Bader charge is not an oxidation state: in a salt it's usually smaller, and in an alloy it also counts how the atoms share the space.", "Our own script averages the atoms' charges, and gives any maximum of the density on a bond between two like atoms of a non-metal or metalloid to those atoms.", "Electrons between the atoms, as in an electride, count as an atom's unless the density has a maximum there.", "The remaining notes are on the crystal's structure and ground state.", "Without a U, r²SCAN can turn an insulating oxide or halide with moments into a metal.", "r²SCAN can give a metal moments that are too large, or that the real one lacks, and can choose the wrong order."], "caution": "The crystal's structure or ground state is in some doubt; see the notes after the results.", "values": {"mean_charges_e": {"Rb": 0.91, "Sr": 1.7, "Ru": 2.19, "O": -0.87}, "charges_of_unlike_sites_e": {"O1": -0.9, "O2": -0.8, "O3": -0.9}, "mean_basin_volumes_Å3": {"Rb": 26.6, "Sr": 17.8, "Ru": 12.5, "O": 18.4}}, "structure": {"cell": {"a": 8.408, "b": 6.072, "c": 8.827, "beta": 94.67}, "sites": [["Rb", "2a", 0, 0, 0], ["Sr", "2c", 0, 0, 0.5], ["Ru", "4i", 0.417, 0, 0.7301], ["O", "4i", 0.2963, 0, 0.5586], ["O", "4i", 0.324, 0, 0.897], ["O", "8j", -0.0303, 0.258, 0.2755]], "relaxed_in": "r²SCAN", "starting_structure": "a calculated one from the Alexandria database"}, "ground_state": {"method": "r²SCAN", "program": "our DFT code", "energy_above_hull_meV_per_atom": 69, "magnetic_order": "ferromagnetic", "kind_of_order_is_decided_in_this_method": false}, "notes_on_the_results": {"notes": ["The basins leave out 3% of the cell, where the density is under 0.001 electrons per bohr³.", "The remaining notes are on the crystal's structure and ground state.", "The crystal's relaxation moved far from the starting structure.", "The magnetic order is undecided, since the lowest states are too close to rank with confidence.", "The ground state's Fermi level lies about 0.2 eV below a gap of about 0.5 eV, with 1 hole between them for every 12 atoms.", "The ground state leaves out spin–orbit coupling, which is strong on Ru, and can change or remove the moments, and with them the order and any gap."]}, "run_times": {"this_property": ["Our DFT code, r²SCAN single point with Bader charges (12 atoms, 512 k-points, spin-polarised): 58 s on 16 vCPUs (Intel Xeon)."]}}